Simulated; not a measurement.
{"formula": "Hf6PtSe2", "space_group": "P-62m", "property": "relaxed structure and formation energy", "method": {"name": "r²SCAN", "program": "dft", "known_error": "On compounds other than oxides and halides in our tests, it missed measured formation enthalpies by 0.06 eV per atom and volumes by 1.6% on average. Its competing phases and elements may have used any of our builds. Put on one zero, their energies agreed within 0.13 meV per atom in nine of ten, but about one magnetic run in fifty ended in another state."}, "notes": ["A learned potential took the relaxation's first steps, and DFT finished it. No distortion of lower symmetry was looked for, except any that an order of spins or orbitals brings, so the crystal may be unstable against one.", "The values with spin–orbit coupling rest on a further run, with no atom moved. All the others leave it out.", "The hull is built from a list of measured and predicted phases of these elements, in the same method. Most of those were relaxed by a learned potential and then loosely by DFT, which in a few left the potential's cell as it was.", "In our tests the cohesive energies of 22 transition metals missed by 0.4 eV per atom on average, and a compound carries its elements' errors in proportion.", "The states at the Fermi level are averaged over about 0.1 eV.", "A label such as Hf1 counts that element's sites, in the structure's order.", "The formation energy is relative to hcp Hf, fcc Pt and trigonal Se.", "Our list of phases has no other structure of this formula, so none was compared."], "structure": {"cell": {"a": 7.456, "c": 3.638}, "sites": [["Hf", "3f", 0.4124, 0, 0], ["Hf", "3g", 0.7423, 0, 0.5], ["Pt", "1a", 0, 0, 0], ["Se", "2d", "1/3", "2/3", 0.5]], "relaxed_in": "r²SCAN", "before_relaxation": {"source": "a guess, made by putting other elements into a known structure and scaling its cell", "space_group": "P-62m", "cell": {"a": 7.484, "c": 3.619}, "sites": [["Hf", "3f", 0.4095, 0, 0], ["Hf", "3g", 0.7514, 0, 0.5], ["Pt", "1a", 0, 0, 0], ["Se", "2d", "1/3", "2/3", 0.5]]}}, "values": {"formation_energy_eV_per_atom": -0.754, "energy_above_hull_meV_per_atom": 150, "cohesive_energy_eV_per_atom": 6.19, "band_gap_eV": 0.0, "states_at_fermi_level_per_eV_per_atom": 0.43, "unenhanced_sommerfeld_coefficient_mJ_per_K2_per_mol_of_atoms": 1.0, "density_g_per_cm3": 13.5, "volume_Å3_per_atom": 19.46, "magnetic_order": "none", "formation_energy_with_spin_orbit_eV_per_atom": -0.757, "band_gap_with_spin_orbit_eV": 0.0, "states_at_fermi_level_with_spin_orbit_per_eV_per_atom": 0.44, "dimensions_of_bonding": 3, "is_polar": false, "nearest_neighbours_Å": {"Hf–Pt": 2.65, "Hf–Se": 2.81}, "neighbours": {"Hf1": "4 Se at 2.89 Å, 8 Hf (2 at 3.06, 4 at 3.25 and 2 at 3.64 Å) and 1 Pt at 3.07 Å", "Hf2": "2 Pt at 2.65 Å, 2 Se at 2.81 Å and 10 Hf at 3.06 to 3.64 Å", "Pt": "9 Hf (6 at 2.65 and 3 at 3.07 Å)", "Se": "9 Hf (3 at 2.81 and 6 at 2.89 Å)"}, "shortest_distances_of_other_pairs_Å": {"Pt–Pt": 3.64}, "lowest_mixture_of_other_formulas": [{"formula": "Hf2Se", "space_group": "P6_3/mmc", "share_of_atoms": 0.667, "formation_energy_eV_per_atom": -0.932, "structure_is_from": "the Materials Project"}, {"formula": "Hf2Pt", "space_group": "Fd-3m", "share_of_atoms": 0.333, "formation_energy_eV_per_atom": -0.846, "structure_is_by_analogy": true}], "energy_above_that_mixture_meV_per_atom": 150}, "notes_on_the_results": {"notes": ["Through its 4 Se, Hf1 shares edges with 8 Hf, and corners with 16 Hf (Hf–Se–Hf 69 to 141°). Through its 2 Se, Hf2 shares edges with 2 Hf, and corners with 12 Hf (Hf–Se–Hf 69 to 141°). That count leaves out Pt.", "No lower state came from starting with parallel spins."]}, "run_times": {"relaxation_and_ground_state": ["The learned potential PET-MAD, first guess at the structure, which DFT may not use (9 atoms): 10 s on 4 vCPUs (Intel Xeon).", "r²SCAN single point, 5 runs (9 atoms): from 33 s (63 k-points, spin-polarised) to 83 s (686 k-points) on 4 vCPUs (Intel Xeon), summing to 4.9 min.", "r²SCAN relaxation (9 atoms, 275 k-points, 7 steps): 1.7 min on 4 vCPUs (Intel Xeon).", "r²SCAN relaxation (9 atoms, 686 k-points, 5 steps): 25 s on 16 vCPUs (Intel Xeon).", "r²SCAN single point with band energies (9 atoms, 297 k-points, bands at 132 k-points): 26 s on 16 vCPUs (Intel Xeon).", "r²SCAN single point with density of states (9 atoms, 128 k-points, 1,024-point k-mesh for the density of states): 76 s on 4 vCPUs (Intel Xeon).", "r²SCAN+SOC single point with density of states (9 atoms, 128 k-points, 1,024-point k-mesh for the density of states): 82 s on 16 vCPUs (Intel Xeon).", "Together these used 67 vCPU-minutes."]}}